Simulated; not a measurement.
{"formula": "NaPdTeO6", "space_group": "P-31c", "property": "band gap", "method": {"name": "HSE06, without phonons or spin–orbit coupling", "program": "The DFT code, with its own PAW data", "known_error": "We have no test on such magnets, and in our tests on 44 magnetic insulators of 3d metals HSE06 missed the measured gap by 0.7 eV on average."}, "notes": ["HSE06 with spin–orbit coupling isn't set up here for magnets.", "Spin–orbit coupling, which is left out, may change this gap.", "The remaining notes are on the crystal's structure and ground state.", "Without a U, r²SCAN can turn an insulating oxide or halide with moments into a metal.", "r²SCAN can give a metal moments that are too large, or that the real one lacks, and can choose the wrong order."], "caution": "Some of these results are doubtful; see the notes after them.", "structure": {"cell": {"a": 5.156, "c": 10.122}, "sites": [["Na", "2b", 0, 0, 0], ["Pd", "2c", "1/3", "2/3", 0.25], ["Te", "2d", "2/3", "1/3", 0.25], ["O", "12i", 0.0057, 0.3704, 0.6441]], "relaxed_in": "r²SCAN", "starting_structure": "a calculated one from the Alexandria database"}, "values": {"band_gap_eV": 0.38, "gap_type": null, "least_direct_gap_eV": null, "band_gap_with_spin_orbit_eV": null, "sizes_of_the_largest_moments_within_atomic_spheres_μB": {"O": 0.29, "Pd": 0.24}}, "ground_state": {"method": "r²SCAN", "program": "dft", "energy_above_hull_meV_per_atom": 88, "band_gap_eV": 0.0, "band_gap_with_spin_orbit_eV": 0.0, "magnetic_order": "ferromagnetic"}, "notes_on_the_results": {"notes": ["By itself the majority spin has a gap of 3.45 eV, and the minority spin one of 0.38.", "The band edges were sought over the whole zone, but the least direct gap wasn't.", "HSE06's state is the lowest that the DFT code found in a search among other orbitals, spin states and valences, in the ground state's cell and magnetic order.", "It lies 3.9 meV per atom below the state that HSE06 reaches without a search, which over the whole zone has no gap, or one under 0.05 eV.", "Atoms of O whose moments are alike in size in r²SCAN, at about 0.12 μB, have from 0.03 to 0.29 μB in it.", "Its electrons have less symmetry than the structure, which wasn't relaxed in that state.", "A distortion would probably widen the gap.", "The search can miss a lower state, and doesn't try orders of the charges or orbitals that need a larger cell.", "The gap is from a k-mesh of 75 points, and changes by under 1% on one of 196.", "HSE06 can hold up moments and open a false gap in a compound of a 4d or 5d metal that is really a metal, as many ruthenates and molybdates are.", "The remaining notes are on the crystal's structure and ground state.", "The Pd ions lie on a symmetry axis and, by a rough count from the net moment, may have their d level partly filled. Uniform strains that split it led to no clearly lower state, but no run started from a Jahn–Teller distortion that alternates from ion to ion. So r²SCAN could have missed a gap that needs such a distortion, or an order of the orbitals or charges."]}, "run_times": {"this_property": ["HSE06 single point (18 atoms, 75 k-points, spin-polarised): 2.5 min on 16 vCPUs (Intel Xeon).", "HSE06 search for a lower state of the electrons (18 atoms, 75 k-points, spin-polarised): 56 min on 16 vCPUs (Intel Xeon).", "HSE06 single point with a search for the band edges (18 atoms, 75 k-points, spin-polarised): 3.6 min on 16 vCPUs (Intel Xeon).", "HSE06 single point with a search for the band edges, on a denser k-mesh (18 atoms, 196 k-points, spin-polarised): 12 min on 16 vCPUs (Intel Xeon).", "HSE06 single point, repeated for the band edges of the state without a search (18 atoms, 75 k-points, spin-polarised): 2.3 min on 16 vCPUs (Intel Xeon).", "HSE06 single point for the band edges of the state without a search (18 atoms, 75 k-points, spin-polarised): 2.6 min on 16 vCPUs (Intel Xeon).", "Together these used 21 vCPU-hours."]}}